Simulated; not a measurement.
{"formula": "YTi4Ru5", "space_group": "P4/mmm", "property": "Mössbauer parameters", "of": {"nucleus": "99Ru"}, "method": {"name": "r²SCAN", "program": "dft", "known_error": "In our tests its isomer shifts missed 11 measured ones by 0.06 mm/s on average, of a range of 1.9."}, "notes": ["The parameters are for atoms at rest. Velocities are for the γ ray of 89.4 keV. The coupling is eQVzz, for the excited level's tabulated quadrupole moment Q of +231 mb (Stone, IAEA, INDC(NDS)-0833, 2021). A site's number counts its element's sites in the structure's order.", "The isomer shift is against Ru metal, from the density at the nucleus by a straight line that is fitted to the measured shifts of 11 sites. Four of those are complex ions, which we calculated in salts of our own choice. We haven't compared this nucleus's calculated couplings with measured ones."], "values": {"sites": {"Ru1": {"isomer_shift_mm_per_s": -0.01, "quadrupole_coupling_mm_per_s": -0.14, "Vzz_1e21_V_per_m2": -1.87, "asymmetry": 0, "Vzz_axis": "along c"}, "Ru2": {"isomer_shift_mm_per_s": 0.02, "quadrupole_coupling_mm_per_s": 0.46, "Vzz_1e21_V_per_m2": 5.9, "asymmetry": 0, "Vzz_axis": "along c"}, "Ru3": {"isomer_shift_mm_per_s": -0.02, "quadrupole_coupling_mm_per_s": -0.09, "Vzz_1e21_V_per_m2": -1.16, "asymmetry": 0, "Vzz_axis": "along c"}}, "mean_isomer_shift_mm_per_s": 0.0}, "structure": {"cell": {"a": 3.11, "c": 15.913}, "sites": [["Y", "1a", 0, 0, 0], ["Ti", "2g", 0, 0, 0.2102], ["Ti", "2g", 0, 0, 0.4036], ["Ru", "1d", 0.5, 0.5, 0.5], ["Ru", "2h", 0.5, 0.5, 0.1232], ["Ru", "2h", 0.5, 0.5, 0.3106]], "relaxed_in": "r²SCAN", "starting_structure": "a calculated one from the Alexandria database"}, "ground_state": {"method": "r²SCAN", "program": "dft", "energy_above_hull_meV_per_atom": 31, "magnetic_order": "none"}, "notes_on_the_results": {"notes": ["At Ru1, a coarser mesh of k-points changes the quadrupole coupling by 0.01 mm/s.", "At Ru3, a coarser mesh of k-points changes the quadrupole coupling by 0.01 mm/s.", "By Löwdin's projections, Ru1's d orbitals hold 7.43 electrons, and dxy + dx²−y² − (dxz + dyz)/2 − dz² is 0.00, with z along the axis of Vzz; Ru2's d orbitals hold 7.47 electrons, and dxy + dx²−y² − (dxz + dyz)/2 − dz² is −0.01, with z along the axis of Vzz; Ru3's d orbitals hold 7.44 electrons, and dxy + dx²−y² − (dxz + dyz)/2 − dz² is −0.01, with z along the axis of Vzz. These counts move charge from anions to cations, so they compare only between sites with like neighbours, and to about 0.03 electron. A positive imbalance makes Vzz more positive, but uneven p orbitals, which aren't counted, often outweigh it."]}, "run_times": {"this_property": ["r²SCAN single point with electric field gradients (10 atoms, 2,646 k-points): 19 s on 16 vCPUs (AMD EPYC).", "r²SCAN single point with electric field gradients (10 atoms, 1,200 k-points): 27 s on 4 vCPUs (AMD EPYC).", "r²SCAN single point (10 atoms, 576 k-points): 16 s on 4 vCPUs (AMD EPYC).", "Together these used 7.9 vCPU-minutes."]}}